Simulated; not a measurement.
{"material": "amorphous N₃₈Si₃₇C₂₅ at 2.584 g/cm³", "family": "covalent amorphous films", "design": {"base": "Si", "second": "C", "second_percent": 25, "third": "N", "third_percent": 38, "fourth": null, "fourth_percent": 0, "packing": 86}, "nominal_atomic_percent": {"C": 25.0, "N": 38.0, "Si": 37.0}, "method": "One cell of this glass, which learned potentials quenched from the melt and DFT then relaxed. One cell's values scatter about the glass's. Springs hindered gas molecules from forming while it was hot, and where there is Si they also hinder any O from bonding to C or H. The density is an input. So fast a quench leaves far more dangling bonds than a real film has, and the composition may really crystallise or unmix. VASP then calculated the cells in r²SCAN+rVV10 at one k-point, without spin. A cell counts as relaxed if no force is over 0.15 eV/Å. A learned potential proposes how the ions follow a strain or a field, and directions in which it slides are pinned. That can leave one cell's modulus a fifth too high. The moduli are Voigt's averages, an upper bound. Neighbours are counted within 0.4 Å of the sum of their covalent radii but not across four-membered rings, and their means are over the atoms other than hydrogen. The mean bond length averages each kind of bond's median, and leaves out bonds to hydrogen. The formation energy is from the elements' crystals and molecules, whose runs had their own cutoff and k-meshes, with no correction. The electrons' responses are plain r²SCAN's. The spectrum is of independent electrons on a finer mesh, with the empty bands raised by HSE06's shift. The index is at 633 nm, from ε∞ in a finite field, with that spectrum's dispersion. A defect's absorption can pull a cell's index below √ε∞.", "check_against_measurements": {"summary": "Against measurements on deposited films, at their measured densities, this method's mean error, and its root-mean-square error in a change, were: Young's modulus 15% high and 31% (9 cases, and 4 with no value); index 31% high and 76% (10 cases, and 7 with no value); dielectric constant κ 4% low and 23% (13 cases, and 1 with no value). Over amorphous materials of all sorts, they were 1% high and 2% for 50 bond lengths, and 1% high and 13% for 53 coordination numbers. The index did no better than predicting no change. No formation energy or thermal conductivity was compared.", "properties": {"Young's modulus": {"bar": "missed, with an error in a change of 31%, against a bar of 22% and 143% for predicting no change", "least_change_taken_as_resolved": "37%"}, "dielectric constant κ": {"bar": "missed, with an error in a change of 23%, against a bar of 15% and 40% for predicting no change", "least_change_taken_as_resolved": "27%"}, "mean bond length": {"bar": "missed, with an error in a change of 2.7% among films, against a bar of 2% and 22% for predicting no change", "least_change_taken_as_resolved": "4%"}, "mean coordination number": {"bar": "missed, with an error in a change of 13% (15% among films), against a bar of 10% and 69% for predicting no change", "least_change_taken_as_resolved": "17%"}}, "failed": {"refractive index": "an error in a change of 76%, against a bar of 3.5% and 18% for predicting no change"}}, "atoms_in_the_cell": {"C": 25, "N": 38, "Si": 37}, "density_g_per_cm3": 2.584, "youngs_modulus_gpa": 216.387, "mean_coordination": 3.4, "mean_bond_length_angstrom": 1.739, "formation_energy_ev_per_atom": -0.432, "pressure_gpa": -4.839, "bulk_modulus_gpa": 135.316, "shear_modulus_gpa": 87.714, "failures": [], "structure_from_the_learned_potential": {"cubic_cell_side_angstrom": 10.635, "positions_angstrom": {"C": [[1.655, 5.997, 3.054], [6.035, 3.997, 7.211], [0.008, 5.891, 6.928], [0.088, 10.327, 9.914], [8.995, 2.349, 0.42], [5.231, 2.875, 6.416], [5.131, 2.837, 7.855], [6.593, 4.056, 3.261], [6.629, 3.695, 1.925], [10.419, 0.606, 9.017], [2.798, 3.054, 3.938], [8.045, 5.304, 10.079], [9.787, 7.658, 8.821], [10.463, 8.717, 5.803], [7.424, 9.466, 3.791], [4.59, 6.744, 9.121], [3.968, 7.535, 4.753], [4.256, 6.274, 4.536], [6.042, 6.305, 9.159], [2.95, 6.49, 5.273], [9.201, 8.904, 5.264], [1.644, 6.635, 4.483], [6.655, 5.604, 10.151], [6.027, 1.735, 7.18], [8.718, 9.879, 4.377]], "N": [[6.156, 1.502, 4.266], [6.995, 8.237, 3.863], [8.511, 2.854, 5.755], [7.208, 6.416, 6.043], [0.237, 4.093, 4.695], [4.048, 3.562, 3.842], [2.266, 5.533, 0.335], [3.362, 7.919, 1.085], [0.618, 3.593, 1.809], [2.918, 1.866, 4.656], [4.728, 1.191, 10.225], [2.628, 10.504, 1.191], [10.571, 4.596, 9.665], [6.659, 0.778, 1.609], [2.206, 9.807, 4.539], [1.878, 0.398, 7.023], [8.71, 8.34, 9.029], [4.562, 5.533, 1.887], [4.32, 4.004, 10.231], [4.504, 6.796, 7.595], [10.305, 6.291, 0.991], [0.301, 9.507, 0.136], [5.231, 9.381, 0.426], [0.15, 1.316, 5.015], [4.203, 9.971, 6.269], [2.474, 1.807, 9.342], [9.521, 6.506, 3.98], [2.018, 8.04, 7.387], [8.721, 2.083, 3.096], [8.496, 2.712, 8.581], [3.304, 9.63, 9.156], [7.504, 0.163, 9.7], [6.658, 9.405, 7.366], [2.398, 5.172, 8.192], [0.53, 8.597, 2.745], [0.068, 0.672, 2.319], [0.575, 2.967, 7.308], [4.655, 9.951, 3.201]], "Si": [[8.074, 7.312, 4.935], [7.554, 2.754, 4.292], [2.898, 6.536, 7.107], [6.209, 0.119, 3.168], [7.729, 9.545, 8.555], [8.914, 3.804, 9.844], [1.297, 4.131, 3.352], [1.204, 1.537, 8.147], [4.684, 2.273, 4.814], [4.972, 4.998, 3.449], [0.712, 4.929, 0.605], [9.709, 0.663, 3.795], [0.978, 9.934, 1.694], [7.526, 2.872, 7.198], [6.131, 6.006, 7.254], [1.062, 8.5, 4.436], [3.887, 9.369, 4.656], [8.802, 1.32, 9.545], [3.34, 5.309, 9.635], [3.156, 0.407, 10.202], [0.279, 7.677, 7.256], [10.331, 2.837, 5.748], [5.512, 4.664, 0.711], [2.804, 9.6, 7.483], [4.141, 8.341, 10.109], [3.972, 9.436, 1.682], [0.032, 5.791, 5.146], [6.053, 0.222, 0.091], [7.634, 2.187, 1.623], [0.742, 4.634, 7.971], [10.582, 6.913, 2.575], [9.539, 6.253, 10.056], [10.203, 2.236, 1.77], [3.009, 6.336, 1.68], [4.127, 2.555, 9.375], [5.642, 10.581, 6.931], [1.739, 0.667, 5.314]]}}, "structure_relaxed_by_dft": {"cubic_cell_side_angstrom": 10.635, "positions_angstrom": {"C": [[1.656, 6.01, 3.053], [6.037, 4.009, 7.222], [10.618, 5.906, 6.93], [0.121, 10.317, 9.895], [9.011, 2.34, 0.425], [5.22, 2.883, 6.425], [5.128, 2.844, 7.848], [6.601, 4.058, 3.264], [6.633, 3.696, 1.936], [10.436, 0.615, 9.02], [2.81, 3.037, 3.961], [8.026, 5.298, 10.06], [9.825, 7.652, 8.831], [10.448, 8.75, 5.795], [7.444, 9.453, 3.733], [4.577, 6.752, 9.11], [3.974, 7.53, 4.791], [4.242, 6.269, 4.562], [6.04, 6.307, 9.163], [2.912, 6.506, 5.276], [9.152, 8.859, 5.266], [1.622, 6.651, 4.482], [6.623, 5.625, 10.174], [6.016, 1.738, 7.177], [8.741, 9.824, 4.309]], "N": [[6.173, 1.495, 4.276], [6.982, 8.232, 3.842], [8.515, 2.851, 5.764], [7.183, 6.369, 6.013], [0.236, 4.107, 4.693], [4.055, 3.536, 3.84], [2.263, 5.545, 0.341], [3.393, 7.918, 1.1], [0.627, 3.596, 1.81], [2.92, 1.85, 4.659], [4.753, 1.199, 10.208], [2.643, 10.493, 1.178], [10.557, 4.613, 9.673], [6.654, 0.791, 1.615], [2.225, 9.809, 4.512], [1.885, 0.403, 7.018], [8.78, 8.38, 8.98], [4.537, 5.52, 1.905], [4.318, 4.008, 10.236], [4.492, 6.795, 7.596], [10.304, 6.296, 0.994], [0.36, 9.488, 0.108], [5.229, 9.398, 0.424], [0.16, 1.327, 4.991], [4.19, 9.978, 6.276], [2.492, 1.807, 9.329], [9.505, 6.528, 3.97], [2.001, 8.055, 7.395], [8.73, 2.057, 3.11], [8.463, 2.687, 8.596], [3.322, 9.639, 9.15], [7.517, 0.142, 9.723], [6.638, 9.402, 7.386], [2.378, 5.174, 8.196], [0.538, 8.602, 2.724], [0.093, 0.673, 2.306], [0.568, 2.969, 7.306], [4.659, 9.969, 3.214]], "Si": [[8.04, 7.31, 4.929], [7.574, 2.738, 4.299], [2.876, 6.542, 7.112], [6.224, 0.11, 3.167], [7.701, 9.513, 8.59], [8.894, 3.802, 9.846], [1.3, 4.143, 3.353], [1.203, 1.538, 8.144], [4.7, 2.243, 4.833], [4.967, 5.006, 3.464], [0.71, 4.936, 0.614], [9.73, 0.626, 3.783], [0.993, 9.938, 1.682], [7.514, 2.867, 7.204], [6.128, 6.02, 7.253], [1.034, 8.538, 4.444], [3.892, 9.353, 4.667], [8.817, 1.302, 9.56], [3.325, 5.319, 9.635], [3.176, 0.41, 10.202], [0.272, 7.692, 7.233], [10.334, 2.837, 5.744], [5.505, 4.7, 0.72], [2.798, 9.599, 7.486], [4.142, 8.346, 10.112], [3.991, 9.442, 1.694], [0.019, 5.815, 5.141], [6.064, 0.228, 0.102], [7.657, 2.18, 1.634], [0.719, 4.644, 7.963], [10.581, 6.918, 2.574], [9.525, 6.229, 10.058], [10.225, 2.228, 1.76], [3.0, 6.347, 1.695], [4.135, 2.565, 9.378], [5.621, 10.572, 6.952], [1.73, 0.646, 5.308]]}}, "run_times": ["melt and quenches on learned NEPs in LAMMPS, and an anneal on PET-MAD-S 1.6, 6 runs (100 atoms): 4,591 to 4,744 s each on 4 vCPUs (AMD EPYC).", "r²SCAN+rVV10 relaxation in VASP, 6 runs (100 atoms): 446 to 3,617 s each on 16 vCPUs (AMD EPYC, Intel Xeon).", "r²SCAN response to a field in VASP, 2 runs (100 atoms): 633 to 2,403 s each on 16 vCPUs (AMD EPYC, Intel Xeon).", "r²SCAN+rVV10 force constants in VASP, 2 runs (100 atoms): 513 to 716 s each on 16 vCPUs (AMD EPYC).", "r²SCAN+rVV10 elastic constants in VASP, 6 runs (100 atoms): 478 to 9,777 s each on 16 vCPUs (AMD EPYC, Intel Xeon).", "HSE06 levels in VASP, 4 runs (100 atoms): 113 to 1,985 s each on 16 vCPUs (AMD EPYC).", "r²SCAN optical spectrum in VASP, 4 runs (100 atoms): 574 to 765 s each on 16 vCPUs (AMD EPYC, Intel Xeon).", "r²SCAN response to a field in VASP, with no result, 2 runs: 69 to 415 s each on 16 vCPUs (AMD EPYC, Intel Xeon).", "r²SCAN response to a field in VASP (again, by damped steps, as the Born charges had missed their sum rule) (100 atoms): 5,034 s on 16 vCPUs (AMD EPYC)."]}